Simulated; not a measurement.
{"title": "Diffusion of Sc through PtAl₂, by Al vacancies", "series": ["Guests in PtAl₂, on the Al site", "Sc in intermetallic compounds, on a host atom's site"], "method": "Plane-wave PAW DFT in our DFT code, in a neutral periodic cell of the ideal crystal, of fixed size, at 0 K, with no zero-point energy or spin–orbit coupling. The learned potential PET-OMat-S 1.0 proposed starting structures, and gives none of the values. r²SCAN relaxed them with quicker settings: a 2×2×2 k-mesh, a smearing of 0.2 eV, coarser grids, larger cores for a host's late metals, and plane waves that fade out around 390 eV. r²SCAN's energies are single points at those structures, on a 6×6×6 mesh (interpolated from a coarser one) with that cutoff at 570 eV and a search for lower electronic and magnetic states, and are extrapolated from a smearing of 0.1 eV to none. PBEsol, RPBE and optB86b-vdW gave single points on the coarse mesh, with spin only where r²SCAN has moments and with those structures stretched to each one's own lattice, and take r²SCAN's correction for the mesh.", "search": "The potential found 6 forms and tried 30 paths between them. r²SCAN then made 7 relaxations, screened the saddles that could matter by single points, and made 2 climbing-image elastic bands, from bent starts. No saddle's vibrations were calculated. The search allows one vacancy, within 5.4 Å of the guest, and at most one host atom on a wrong site, so it leaves out clusters of vacancies. This is diffusion through the perfect lattice, while in a real film grain boundaries are often much faster.", "definitions": "The migration barrier is the highest saddle of the lowest path found on which the guest can travel without end, over the defect's lowest form. The pair has to travel as a whole, so the vacancy must also get round the guest, or leave it and come back. A binding energy is positive where the two attract. The activation energies are the highest saddle over the lone guest on its site, with and without the cost of making the vacancy, and hold at low temperature while few guests are paired. But where a vacancy costs less than the binding energy, most guests on these sites are paired in equilibrium, so the one with equilibrium vacancies counts from the pair, and equals the migration barrier. Clusters aren't allowed for. A guest that prefers another sort of site has to pay that difference too. A removed host atom goes to a reservoir at either of two limits. Each is where the host meets that pure element (face-centred cubic Pt; face-centred cubic Al) or, if that comes first, where the other element's vacancies cost nothing. Each method has its own limits, which are named as in r²SCAN. These are outer bounds, which ignore antisites, the host's other compounds and any that the guest would form. A relaxation volume is by how much the defect would swell a free crystal, and directions are on the conventional cell's three axes.", "known_errors": "Against measurements, the main method's activation energies with equilibrium vacancies, taken at a pure element's chemical potential or midway between the two and not at these records' narrower limits, were 51% off on average (2.25 eV, and at worst 101% too high, for Mo in MoSi₂) for 10 cases in TiC, ZrC, NbC, NiAl, MoSi₂, TiSi₂, CoSi₂ and TiN, and 9 were too high. That misses our mark for the values. The other functionals erred alike. The cell's size and the search's limits explain a part. The rest, which wasn't tested, is probably that real samples are off stoichiometry, and diffuse by clusters of defects or along boundaries. So diffusion in a real film may be many decades faster. The barrier wasn't checked apart from the other terms. In tests, a final mesh 1.6 times as dense moved 9 barriers by 0.01 eV on average (0.4% of their size, and 0.03 eV at most), and 21 vacancies' formation energies by 0.03 eV on average (1.4% of their size, and 0.13 eV at most). Cells of twice the size moved 14 barriers by 0.09 eV on average (3.0% of their size, and 0.39 eV at most), and 12 vacancies' formation energies by 0.07 eV on average (2.3% of their size, and 0.29 eV at most). VASP in our DFT code's place moved 7 barriers by 0.01 eV on average (0.3% of their size, and 0.02 eV at most), and 4 vacancies' formation energies by 0.01 eV on average (0.3% of their size, and 0.02 eV at most). The search can miss a lower path or form. Of 53 routes that a test searched again, twice as hard and with other potentials, 4 ended with a saddle or a resting form over 0.1 eV lower, and 2 with one that much higher, by up to 23% of the barrier. Binding energies are less sure in proportion. The denser mesh moved 7 of them by 0.03 eV on average (9% of their size, and 0.06 eV at most), and the larger cells moved 10 by 0.04 eV (10%, and 0.14 eV at most).", "host": {"name": "PtAl₂", "structure": "fluorite", "space_group": "Fm-3m (225)", "r²SCAN lattice constants, Å": [5.906, 5.906, 5.906], "r²SCAN bulk modulus, GPa": 141, "supercell": "96 sites, at least 11.81 Å from their images", "formation energy, eV per atom": {"r²SCAN": -0.97, "PBEsol": -0.87, "RPBE": -0.88, "optB86b-vdW": -0.88}, "r²SCAN mean Bader charges, e": {"Pt": -4.03, "Al": 2.02}, "r²SCAN chemical potentials, in eV from the pure elements'": {"Pt-rich": {"Pt": 0.0, "Al": -1.45}, "Al-rich": {"Pt": -2.9, "Al": 0.0}}}, "values": {"migration barrier, eV": {"r²SCAN": 1.02, "PBEsol": 0.94, "RPBE": 0.89, "optB86b-vdW": 0.92}, "vacancy's formation energy, eV": {"against pure Al": {"r²SCAN": 2.47, "PBEsol": 2.51, "RPBE": 2.12, "optB86b-vdW": 2.34}, "Pt-rich": {"r²SCAN": 1.02, "PBEsol": 1.21, "RPBE": 0.8, "optB86b-vdW": 1.01}, "Al-rich": {"r²SCAN": 2.47, "PBEsol": 2.51, "RPBE": 2.12, "optB86b-vdW": 2.34}}, "activation energy with equilibrium vacancies, eV": {"Pt-rich": {"r²SCAN": 1.84, "PBEsol": 1.96, "RPBE": 1.52, "optB86b-vdW": 1.76}, "Al-rich": {"r²SCAN": 3.29, "PBEsol": 3.26, "RPBE": 2.84, "optB86b-vdW": 3.09}}, "binding energy of the lowest pair, eV": {"r²SCAN": 0.2, "PBEsol": 0.19, "RPBE": 0.18, "optB86b-vdW": 0.17}, "activation energy at a fixed concentration of vacancies, eV": {"r²SCAN": 0.82, "PBEsol": 0.75, "RPBE": 0.71, "optB86b-vdW": 0.75}, "r²SCAN binding energy of a pair 5.11 Å apart, eV": 0.16, "the path's highest hop that moves the guest": {"in which": "the guest moves 2.37 Å", "its top over the lowest pair, eV": {"r²SCAN": 0.45, "PBEsol": 0.4, "RPBE": 0.39, "optB86b-vdW": 0.42}}, "directions": "That barrier is for travel in all three dimensions.", "agreement": "r²SCAN, PBEsol, RPBE and optB86b-vdW put the migration barrier from 0.89 to 1.02 eV, a spread of 13% of r²SCAN's value."}, "rates": {"about": "Each is log₁₀ of a rate in s⁻¹, as ν exp(−E/kT) with that functional's energy. ν is 4.6 THz, the frequency in a sine-shaped well of the limiting hop's r²SCAN height, length and mass. That leaves out the entropy and the number of equivalent hops, which can add two or more decades, and an error of 0.1 eV is 0.75 decades at 400 °C.", "one pair's passages over the highest saddle": {"100 °C": {"r²SCAN": -1.1, "PBEsol": -0.1, "RPBE": 0.6, "optB86b-vdW": 0.2}, "400 °C": {"r²SCAN": 5.0, "PBEsol": 5.6, "RPBE": 6.0, "optB86b-vdW": 5.7}, "800 °C": {"r²SCAN": 7.9, "PBEsol": 8.2, "RPBE": 8.5, "optB86b-vdW": 8.3}}}, "the lowest form, in r²SCAN": {"form": "The guest is on a site of Al, 0.29 Å from its centre. Empty site: Al (2.7 Å from the guest).", "guest's nearest atoms' distances, Å": {"Pt": [2.6, 2.6, 2.72, 2.72], "Al": [3.03, 3.03, 3.03, 3.03, 3.22]}, "guest's Bader charge, e": 1.64, "guest's Bader volume, Å³": 11.5, "guest's moment, μB": 0.0, "relaxation volume, Å³": 2.1, "atoms around the guest (x y z from it, Å)": "Pt 1.63 -1.21 -1.63; Pt -1.63 -1.21 1.63; Pt -1.48 1.73 -1.48; Pt 1.49 1.73 1.48; Al -0.01 0.29 3.02; Al 0.01 0.29 -3.02; Al -3.02 0.29 0.01; Al 3.02 0.29 -0.01; Al 0.00 3.22 0.00"}, "the highest saddle, in r²SCAN": {"on a hop in which": "an atom of Al moves 2.92 Å", "that atom's nearest atoms' distances, Å": {"Pt": [2.41, 2.41, 3.02, 3.05], "Al": [2.91, 2.91, 2.93, 2.98]}, "guest's nearest atoms' distances, Å": {"Pt": [2.61, 2.62, 2.7, 2.71], "Al": [3.03, 3.03, 3.04, 3.05, 3.18]}, "guest's Bader charge, e": 1.64, "guest's Bader volume, Å³": 11.4, "guest's moment, μB": 0.0, "relaxation volume, Å³": 3.1, "atoms around the guest (x y z from it, Å)": "Pt -1.62 -1.23 1.63; Pt 1.63 -1.14 -1.71; Pt 1.49 1.70 1.49; Pt -1.50 1.71 -1.48; Al -3.02 0.25 0.02; Al 3.02 0.24 -0.03; Al -0.01 0.25 3.03; Al -0.01 0.30 -3.04; Al -0.01 3.18 0.02"}, "path": {"about": "Energies here are r²SCAN's with the quicker settings, over form A, which is the lowest with the final ones. These hops can be repeated without end, and each round advances the guest by 2.09 Å along [1 -1 0] on average.", "forms": {"A": {"energy, eV": 0.0, "form": "The guest is on a site of Al, 0.29 Å from its centre. Empty site: Al (2.7 Å from the guest)."}, "B": {"energy, eV": 0.22, "form": "The guest is on a site of Al, 0.03 Å from its centre. Empty site: Al (4.2 Å from the guest)."}}, "hops": [{"from": "A", "to": "B", "in which": "an atom of Al moves 2.92 Å", "top, eV": 1.02}, {"from": "B", "to": "A", "in which": "an atom of Al moves 2.92 Å", "top, eV": 1.02}, {"from": "A", "to": "A", "in which": "the guest moves 2.37 Å", "top, eV": 0.48}]}, "run_times": ["r²SCAN relaxation of the perfect supercell, in our DFT code (96 atoms): 54 s on 16 vCPUs (Intel Xeon).", "r²SCAN single points at the full cutoff, on the fine mesh with a search for lower electronic states, and on the coarse mesh, in our DFT code, 7 runs (95 to 96 atoms): 28 to 35 s each on one H100.", "single points in PBEsol, RPBE, optB86b-vdW, in our DFT code, 4 runs (95 to 96 atoms): 11 to 33 s each on one H100.", "relaxations of a reference crystal or molecule in each functional, in our DFT code, 8 runs (1 to 3 atoms): 6 to 34 s each on 8 vCPUs (AMD EPYC).", "a search for forms and paths with the learned potential PET-OMat-S 1.0, which only proposes structures (95 atoms): 261 s on 8 vCPUs (Intel Xeon).", "a stretch of the search for the lowest path, which is many r²SCAN relaxations and elastic bands, in our DFT code (95 atoms): 42 s on one H100.", "a search for single sites' forms with the learned potential PET-OMat-S 1.0, which only proposes structures, 2 runs (95 to 96 atoms): 32 to 190 s each on 4 vCPUs (Intel Xeon).", "r²SCAN relaxations of one site, in our DFT code, 2 runs (95 to 96 atoms): 23 to 32 s each on 8 vCPUs (AMD EPYC, AMD EPYC 9755)."]}